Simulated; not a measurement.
{"formula": "Sr2LaRh4Sn3", "space_group": "P-4m2", "property": "orbital make-up of the electronic states", "method": {"name": "r²SCAN, with Löwdin's projections of the states", "program": "our DFT code", "known_error": "In our tests on 61 crystals, our DFT code and VASP agreed within 0.05 eV on a centre and 1 point on a share nine times in ten, but another choice of orbitals often changes a share by 10 to 60% of itself, and typically moves a centre by 0.1 eV, or by 0.3 for an early metal's d and 0.7 for a metal's p."}, "notes": ["Our DFT code projects the states on free atoms' orbitals, made orthogonal by Löwdin's method, and our own script averages over energy, so counts and shares are approximate.", "A shell's centre is the mean energy of the middle 80% of its filled states, over all its element's atoms, and its marks are the means around their 10% and 90% points. Its count includes its share of the bonds, so a formally empty shell has one too.", "Energies are from the Fermi level, and states are counted down to −12 eV, or −17 for La 5d, Sn 5s and Sn 5p. A shell may have gaps between its marks, so its centre is a mean and needn't be a level. Weight in a distant band can pull a mark far out, and the centre too.", "Densities of states are of both spins, and are converged to about 5%, except beside narrow peaks and in dips. Those at the Fermi level are averaged over about 0.1 eV, so beside a steep edge they take in its tail.", "The rest of the states lies in shells that aren't named, such as most elements' outer s, or in no orbital, as between the atoms. Most metals' empty p shells aren't projected on, so their neighbours' counts and shares take in part of that weight.", "The empty d shell of Sr is projected on for the shares, and not for the counts.", "The d shells of Sr and La are wide enough to take in part of the neighbours' states, so their weight in the filled states and at the Fermi level can be too high.", "The f shell of La is empty in the free atom, so its count is mixed in from other states, and its weight in the filled states and at the Fermi level depends much on the projection.", "These states are calculated without spin–orbit coupling, which would split Sn 5p."], "values": {"filled_shells": {"La 5d": {"electrons_per_atom": 2.3, "centre_eV": -2.57, "lower_mark_eV": -5.6, "upper_mark_eV": -0.6}, "La 4f": {"electrons_per_atom": 0.3, "centre_eV": -1.93, "lower_mark_eV": -3.2, "upper_mark_eV": -0.4}, "Rh 4d": {"electrons_per_atom": 8.5, "centre_eV": -2.33, "lower_mark_eV": -3.7, "upper_mark_eV": -1.3}, "Sn 5s": {"electrons_per_atom": 1.4, "centre_eV": -7.81, "lower_mark_eV": -8.6, "upper_mark_eV": -4.1}, "Sn 5p": {"electrons_per_atom": 2.9, "centre_eV": -2.85, "lower_mark_eV": -4.3, "upper_mark_eV": -0.5}}, "states_at_the_fermi_level_per_eV_per_atom": 0.48, "mean_states_per_eV_per_atom_in_ranges_from_the_fermi_level": {"−1.5 to 0 eV": 0.51, "−0.3 to 0 eV": 0.45, "0 to 0.3 eV": 0.7, "0 to 1.5 eV": 0.61}, "shares_at_the_fermi_level_percent": {"Rh 4d": 38, "Sn 5p": 29, "Sr 4d": 15, "La 5d": 7, "Sn 5s": 1, "La 4f": 1, "the rest": 9}, "states_at_the_fermi_level_per_eV_per_atom_of_its_element": {"Sr 4d": 0.35, "La 5d": 0.34, "La 4f": 0.054, "Rh 4d": 0.45, "Sn 5s": 0.02, "Sn 5p": 0.47}}, "structure": {"cell": {"a": 4.577, "c": 11.239}, "sites": [["Sr", "2g", 0, 0.5, 0.2733], ["La", "1a", 0, 0, 0], ["Rh", "1c", 0.5, 0.5, 0.5], ["Rh", "1d", 0, 0, 0.5], ["Rh", "2g", 0, 0.5, 0.8583], ["Sn", "1b", 0.5, 0.5, 0], ["Sn", "2g", 0, 0.5, 0.6199]], "relaxed_in": "r²SCAN", "starting_structure": "a calculated one from the Alexandria database"}, "ground_state": {"method": "r²SCAN", "program": "our DFT code", "energy_above_hull_meV_per_atom": 36, "magnetic_order": "none"}, "notes_on_the_results": {"notes": ["Within 1.5 eV of the Fermi level the density of states, per eV and atom and averaged over about 0.1 eV, is highest (1.07) at the lower end of that range. Within 1.5 eV of the Fermi level it is lowest (0.28) at −0.75 eV."]}, "run_times": {"this_property": ["Our DFT code, r²SCAN single point with density of states, 2 runs (10 atoms, 256 k-points, 1,176-point k-mesh for the density of states): 40 to 41 s each on 16 vCPUs (AMD EPYC).", "Of these, the runs added for the analysis of the shells (methods run: r²SCAN) used 11 vCPU-minutes.", "Of these, the runs added for the analysis of the Fermi level (methods run: r²SCAN) used 11 vCPU-minutes.", "A calculation may also rest on runs that weren't added for it."]}}